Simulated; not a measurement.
{"formula": "La3Co3Sb", "space_group": "P2_1/m", "property": "altermagnetism and spin splitting", "method": {"name": "r²SCAN", "program": "dft", "known_error": "Its classing of a given order agreed with a second analysis for all 137 antiferromagnets in our tests, so it is as sure as the calculated order and structure."}, "notes": ["The values leave out spin–orbit coupling.", "The remaining notes are on the crystal's structure and ground state.", "r²SCAN puts the magnetic metals Cr, Fe and Co too low in energy beside many of their compounds, so one that has been made can seem unstable, most of all where that element is among its competing phases.", "r²SCAN can give a metal moments that are too large, or that the real one lacks, and can choose the wrong order."], "values": {"is_altermagnet": false, "largest_spin_moment_within_a_sphere_μB": 1.74}, "structure": {"cell": {"a": 9.452, "b": 4.384, "c": 9.604, "beta": 119}, "sites": [["La", "2e", 0.0704, 0.25, 0.3924], ["La", "2e", 0.3155, 0.25, 0.9325], ["La", "2e", 0.6122, 0.25, 0.682], ["Co", "2e", 0.1357, 0.25, 0.1394], ["Co", "2e", 0.8649, 0.25, 0.0123], ["Co", "2e", 0.9733, 0.25, 0.8486], ["Sb", "2e", 0.6664, 0.25, 0.3311]], "relaxed_in": "r²SCAN", "starting_structure": "a calculated one from the Alexandria database"}, "ground_state": {"method": "r²SCAN", "program": "dft", "energy_above_hull_meV_per_atom": 124, "magnetic_order": "antiferromagnetic"}, "notes_on_the_results": {"notes": ["In the calculated order, spins are parallel out to 7.11 Å, and opposed in all of the Co2–Co2 pairs at 7.13 Å and in all of the Co3–Co3 pairs at 7.29 Å. An element's sites are numbered as they come in the structure. The real crystal's pattern can be another.", "It isn't an altermagnet, since a translation takes one spin's atoms to the other's, which makes the two spins' bands the same at every k-point. None of the orders that were searched is one.", "The remaining notes are on the crystal's structure and ground state.", "The crystal's relaxation began in space group P6_3/m with 14 atoms in the primitive cell, and didn't keep that symmetry."]}}